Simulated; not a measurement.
{"formula": "Pd5GaSe", "space_group": "P4/mmm", "property": "plasma frequency and Fermi velocity", "method": {"name": "r²SCAN", "program": "The DFT code and BoltzTraP2 26.3.1", "known_error": "In our tests on 28 metals, its plasma frequencies missed the measured ones by 13% in the median and were mostly too high, most of all in the magnets Fe and FeSn, at 1.7 and 2.6 times the measured."}, "notes": ["BoltzTraP2 interpolated the bands from 440 irreducible k-points. The sums over the Fermi surface are at 300 K, without spin–orbit coupling. The plasma frequency is Drude's, unscreened. All electrons are taken to have one mean free path λ, which isn't calculated. Correlations that make electrons heavier are left out."], "structure": {"cell": {"a": 3.994, "c": 6.945}, "sites": [["Pd", "1a", 0, 0, 0], ["Pd", "4i", 0, 0.5, 0.2666], ["Ga", "1c", 0.5, 0.5, 0], ["Se", "1b", 0, 0, 0.5]], "relaxed_in": "r²SCAN", "starting_structure": "a calculated one from the Alexandria database"}, "values": {"plasma_frequency_eV": 3.28, "rms_fermi_velocity_1e5_m_per_s": 3.36, "resistivity_times_mean_free_path_1e-16_ohm_m2": 17.5, "lowest_plasma_frequency_eV": 3.27, "highest_plasma_frequency_eV": 3.28, "resistivity_times_mean_free_path_along_best_axis_1e-16_ohm_m2": 17.1, "resistivity_times_mean_free_path_along_worst_axis_1e-16_ohm_m2": 18.3}, "ground_state": {"method": "r²SCAN", "program": "dft", "energy_above_hull_meV_per_atom": 23, "magnetic_order": "none"}, "notes_on_the_results": {"notes": ["The plasma frequency is 3.28 eV in the ab plane and 3.27 along c, with a root mean square of 3.28. On their own k-mesh, these sums have 0.58 states per eV and atom at the Fermi level.", "The resistivity times λ is 17.1 × 10⁻¹⁶ Ω m² in the ab plane and 18.3 along c, with a harmonic mean of 17.5."]}, "run_times": {"this_property": ["r²SCAN single point with band energies, 2 runs (7 atoms, 384 k-points): 12 s (bands at 75 k-points) and 22 s (bands at 192 k-points) on 4 vCPUs (AMD EPYC).", "r²SCAN single point with band energies, 3 runs (7 atoms, 384 k-points): from 10 s (bands at 440 k-points) to 13 s (bands at 320 k-points) on 16 vCPUs (AMD EPYC), summing to 34 s.", "BoltzTraP2, band interpolation and Boltzmann transport, 3 runs (7 atoms, 5 bands): from 5 s (75 irreducible k-points) to 7 s (440 irreducible k-points) on 4 vCPUs (Intel Xeon), summing to 18 s.", "Together these used 13 vCPU-minutes."]}}